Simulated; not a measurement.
{"material": "amorphous Ge₄₂S₃₅Se₂₃", "family": "infrared chalcogenide glasses", "design": {"base": "Ge", "second": "Se", "second_percent": 23, "third": "S", "third_percent": 35, "fourth": null, "fourth_percent": 0}, "nominal_atomic_percent": {"Ge": 42.0, "S": 35.0, "Se": 23.0}, "method": "One cell of this glass, which learned potentials quenched from the melt and DFT then relaxed. One cell's values scatter about the glass's. The melts were cooled under a load, which was chosen to bring six trial glasses near their measured densities. So fast a quench leaves more disorder than a real glass has, and the composition may really crystallise or unmix. VASP then calculated the cells in r²SCAN+rVV10 at one k-point, without spin. A cell counts as relaxed if no force is over 0.15 eV/Å. A learned potential proposes how the ions follow a strain or a field, and directions in which it slides are pinned. That can leave one cell's modulus a fifth too high. The moduli are Voigt's averages, an upper bound. Neighbours are counted within 0.4 Å of the sum of their covalent radii but not across four-membered rings, and their means are over the atoms. The mean bond length averages each kind of bond's median. The formation energy is from the elements' crystals and molecules, whose runs had their own cutoff and k-meshes, with no correction. The electrons' responses are plain r²SCAN's. The spectrum is of independent electrons on a finer mesh, with the empty bands raised by HSE06's shift. Tauc's line is fitted where α is 100,000 to 400,000 per cm. The index is at 1550 nm, from that spectrum alone. The index leaves out the defects' absorption, below the Tauc gap or under 0.25 eV in r²SCAN. A nearly gapless cell's index can be a fifth from the others'.", "check_against_measurements": {"summary": "Against measurements on chalcogenide films and glasses, this method's mean error, and its root-mean-square error in a change, were: density 3% low and 4% (32 cases, and 1 with no value); Young's modulus 14% low and 20% (32 cases); index 7% high and 11% (18 cases); dielectric constant κ 4% high and 24% (8 cases, and 2 with no value); Tauc gap 22% low and 29% (27 cases). Over amorphous materials of all sorts, they were 1% high and 2% for 50 bond lengths, and 1% high and 13% for 53 coordination numbers. Between like materials the Tauc gap did no better than predicting no change. There were too few cases to judge dielectric constant κ. No formation energy or thermal conductivity was compared.", "properties": {"density": {"bar": "met", "least_change_taken_as_resolved": "10%"}, "Young's modulus": {"bar": "missed, with an error in a change of 20%, against a bar of 13% and 44% for predicting no change", "least_change_taken_as_resolved": "22%"}, "refractive index": {"bar": "missed, with an error in a change of 11%, against a bar of 3.5% and 22% for predicting no change", "least_change_taken_as_resolved": "13%"}, "mean bond length": {"bar": "missed, with an error in a change of 2.7% among films, against a bar of 2% and 22% for predicting no change", "least_change_taken_as_resolved": "4%"}, "mean coordination number": {"bar": "missed, with an error in a change of 13% (15% among films), against a bar of 10% and 69% for predicting no change", "least_change_taken_as_resolved": "17%"}}, "failed": {"Tauc gap, between like materials": "an error in a change of 29%, against a bar of 9% and 24% for predicting no change"}}, "atoms_in_the_cell": {"Ge": 42, "S": 35, "Se": 23}, "density_g_per_cm3": 3.913, "youngs_modulus_gpa": 26.35, "mean_coordination": 2.82, "mean_bond_length_angstrom": 2.356, "formation_energy_ev_per_atom": -0.204, "static_dielectric_constant": 14.071, "refractive_index": 2.729, "tauc_gap_ev": 1.483, "bulk_modulus_gpa": 19.793, "shear_modulus_gpa": 10.308, "electronic_dielectric_constant": 7.231, "hse06_gap_between_levels_at_gamma_ev": 1.684, "failures": [], "structure_from_the_learned_potential": {"cubic_cell_side_angstrom": 13.624, "positions_angstrom": {"Ge": [[6.365, 5.312, 4.204], [2.657, 1.44, 10.447], [5.938, 10.383, 4.617], [9.781, 3.802, 10.538], [12.088, 4.099, 7.007], [4.366, 7.76, 0.618], [0.756, 6.685, 8.539], [11.085, 10.587, 0.656], [11.144, 12.309, 11.215], [2.249, 5.574, 11.139], [9.446, 2.095, 0.217], [5.679, 3.346, 10.797], [11.382, 0.891, 7.199], [11.645, 3.166, 2.925], [13.055, 3.213, 11.756], [0.661, 5.444, 1.088], [2.97, 0.066, 3.071], [11.93, 8.002, 5.947], [8.904, 6.927, 7.082], [0.41, 8.646, 1.367], [2.291, 3.669, 6.365], [11.544, 1.53, 12.677], [2.616, 10.334, 3.65], [6.045, 0.693, 4.356], [10.793, 6.704, 0.974], [4.137, 5.507, 6.875], [9.394, 9.92, 9.28], [2.5, 12.087, 9.238], [6.331, 5.627, 8.087], [3.003, 0.06, 12.659], [8.279, 12.456, 6.929], [12.36, 0.036, 9.353], [8.483, 8.878, 12.928], [2.312, 9.597, 11.189], [5.385, 7.868, 11.307], [6.37, 0.79, 12.172], [6.442, 10.92, 1.486], [12.804, 10.284, 8.079], [8.676, 1.941, 5.727], [8.824, 5.895, 3.973], [4.219, 3.385, 3.229], [13.505, 11.987, 2.435]], "S": [[11.307, 12.016, 2.474], [5.993, 9.017, 2.867], [0.458, 7.303, 13.246], [12.613, 13.236, 12.839], [6.759, 7.441, 13.213], [0.602, 11.023, 4.318], [4.369, 1.473, 2.007], [5.13, 6.849, 5.259], [8.098, 10.285, 11.308], [9.038, 12.295, 9.0], [9.808, 2.355, 7.727], [4.155, 9.572, 12.69], [1.716, 12.03, 11.348], [6.844, 1.584, 10.116], [7.207, 7.715, 8.29], [11.947, 4.777, 0.948], [12.002, 4.849, 10.806], [8.822, 9.954, 1.254], [10.928, 6.967, 7.915], [5.005, 12.705, 12.0], [8.783, 6.279, 1.789], [6.903, 12.098, 3.561], [3.438, 0.365, 8.637], [5.577, 3.347, 5.063], [3.866, 10.294, 5.479], [0.527, 10.737, 0.635], [3.512, 11.702, 2.111], [8.848, 3.882, 12.727], [4.112, 6.055, 12.413], [0.428, 8.674, 7.152], [8.081, 4.836, 6.882], [10.492, 1.46, 10.691], [0.586, 5.355, 6.559], [8.935, 7.863, 5.035], [6.877, 0.581, 6.744]], "Se": [[10.057, 13.326, 5.487], [6.857, 5.305, 10.391], [9.335, 2.438, 2.532], [2.079, 3.954, 3.878], [0.746, 0.565, 2.383], [5.204, 2.717, 12.99], [11.131, 10.35, 6.474], [11.98, 9.972, 10.292], [7.211, 10.356, 6.645], [0.5, 12.294, 7.829], [11.818, 8.439, 2.35], [0.316, 2.004, 9.731], [10.918, 4.856, 4.607], [3.501, 3.626, 9.735], [8.168, 0.076, 13.501], [3.242, 7.015, 8.526], [1.445, 3.764, 12.961], [3.67, 10.139, 9.092], [3.71, 0.272, 5.257], [10.396, 7.533, 12.425], [12.952, 2.004, 5.85], [2.198, 8.109, 2.856], [5.499, 4.945, 1.992]]}}, "structure_relaxed_by_dft": {"cubic_cell_side_angstrom": 13.647, "positions_angstrom": {"Ge": [[6.313, 5.405, 4.241], [2.85, 1.336, 10.458], [5.962, 10.46, 4.623], [10.113, 3.953, 10.568], [11.982, 4.198, 7.049], [3.267, 7.352, 0.255], [0.556, 6.815, 8.604], [11.1, 10.648, 0.653], [11.172, 12.301, 11.2], [2.494, 5.32, 10.584], [9.565, 2.059, 0.168], [5.975, 3.223, 10.801], [11.339, 0.933, 7.251], [11.667, 3.199, 2.887], [13.323, 3.159, 11.95], [0.671, 5.322, 1.263], [2.909, 0.131, 3.038], [11.897, 8.068, 5.943], [8.882, 7.007, 7.108], [0.428, 8.674, 1.529], [2.046, 3.629, 6.491], [11.687, 1.504, 12.689], [2.592, 10.474, 3.752], [6.011, 0.698, 4.31], [10.776, 6.702, 0.956], [4.137, 5.385, 6.918], [9.404, 10.001, 9.26], [2.551, 12.052, 9.143], [6.327, 5.685, 8.191], [3.149, 13.5, 12.64], [8.266, 12.544, 6.923], [12.412, 0.126, 9.43], [8.5, 8.914, 12.92], [2.129, 9.541, 10.918], [5.357, 8.05, 11.415], [6.52, 0.631, 12.2], [6.408, 10.656, 1.451], [12.855, 10.381, 8.022], [8.593, 1.996, 5.73], [8.805, 5.946, 3.974], [4.151, 3.416, 3.319], [13.499, 12.052, 2.443]], "S": [[11.297, 12.018, 2.508], [6.0, 8.939, 3.028], [0.731, 7.334, 13.394], [12.643, 13.157, 12.866], [6.62, 7.826, 13.402], [0.591, 11.238, 4.39], [4.277, 1.578, 1.982], [5.048, 6.876, 5.367], [8.271, 10.423, 11.338], [9.061, 12.397, 8.984], [9.725, 2.381, 7.735], [3.676, 9.378, 12.692], [1.722, 12.026, 11.251], [7.069, 1.407, 10.152], [7.2, 7.793, 8.35], [11.962, 4.801, 0.918], [12.317, 4.874, 11.049], [8.864, 9.976, 1.237], [10.895, 7.111, 7.978], [5.176, 12.534, 12.02], [8.756, 6.308, 1.773], [6.871, 12.127, 3.455], [3.561, 0.273, 8.594], [5.561, 3.434, 5.135], [3.897, 10.423, 5.548], [0.503, 10.733, 0.686], [3.475, 11.762, 2.137], [8.946, 3.838, 12.681], [4.124, 6.018, 12.105], [0.431, 8.716, 7.131], [8.056, 4.923, 6.895], [10.677, 1.565, 10.65], [0.446, 5.415, 6.62], [8.985, 7.925, 5.043], [6.804, 0.591, 6.741]], "Se": [[10.035, 13.423, 5.477], [7.013, 5.279, 10.447], [9.362, 2.474, 2.462], [1.978, 3.916, 3.997], [0.696, 0.604, 2.272], [5.378, 2.603, 12.971], [11.172, 10.458, 6.422], [12.013, 10.011, 10.232], [7.222, 10.445, 6.665], [0.564, 12.352, 7.757], [11.822, 8.401, 2.353], [0.487, 2.014, 9.837], [10.904, 4.892, 4.586], [3.909, 3.383, 9.524], [8.333, 13.634, 13.55], [3.092, 6.922, 8.655], [1.547, 3.581, 13.344], [3.798, 10.138, 9.09], [3.641, 0.372, 5.233], [10.402, 7.526, 12.415], [12.942, 2.132, 5.931], [2.13, 8.213, 3.13], [5.35, 5.022, 2.06]]}}, "run_times": ["melt and quench on a learned NEP in LAMMPS, and an anneal on PET-MAD-S 1.6, 6 runs (100 atoms): 811 to 1,187 s each on 4 vCPUs (AMD EPYC, Intel Xeon).", "r²SCAN+rVV10 relaxation in VASP, 6 runs (100 atoms): 498 to 3,436 s each on 16 vCPUs (AMD EPYC, Intel Xeon).", "r²SCAN response to a field in VASP, 4 runs (100 atoms): 1,685 to 3,660 s each on 16 vCPUs (AMD EPYC).", "r²SCAN+rVV10 force constants in VASP, 4 runs (100 atoms): 499 to 852 s each on 16 vCPUs (AMD EPYC).", "r²SCAN+rVV10 elastic constants in VASP, 6 runs (100 atoms): 751 to 1,366 s each on 16 vCPUs (AMD EPYC, Intel Xeon).", "HSE06 levels in VASP, 4 runs (100 atoms): 192 to 234 s each on 16 vCPUs (AMD EPYC).", "r²SCAN optical spectrum in VASP, 4 runs (100 atoms): 393 to 690 s each on 16 vCPUs (AMD EPYC, Intel Xeon)."]}